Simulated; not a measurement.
{"formula": "La2Pd4Sb3As", "space_group": "P-4m2", "property": "relaxed structure and formation energy", "method": {"name": "r²SCAN", "program": "dft", "known_error": "On compounds other than oxides and halides in our tests, it missed measured formation enthalpies by 0.06 eV per atom and volumes by 1.6% on average. Its competing phases and elements may have used any of our builds. Put on one zero, their energies agreed within 0.13 meV per atom in nine of ten, but about one magnetic run in fifty ended in another state."}, "notes": ["A learned potential took the relaxation's first steps, and DFT finished it. No distortion of lower symmetry was looked for, except any that an order of spins or orbitals brings, so the crystal may be unstable against one.", "The values with spin–orbit coupling rest on a further run, with no atom moved. All the others leave it out.", "The hull is built from a list of measured and predicted phases of these elements, in the same method. Most of those were relaxed by a learned potential and then loosely by DFT, which in a few left the potential's cell as it was.", "In our tests the cohesive energies of 22 transition metals missed by 0.4 eV per atom on average, and a compound carries its elements' errors in proportion.", "The states at the Fermi level are averaged over about 0.1 eV.", "A label such as Pd1 counts that element's sites, in the structure's order.", "Our list of phases has no other structure of this formula, so none was compared."], "values": {"formation_energy_eV_per_atom": -0.968, "energy_above_hull_meV_per_atom": 15, "cohesive_energy_eV_per_atom": 4.44, "band_gap_eV": 0.0, "states_at_fermi_level_per_eV_per_atom": 0.35, "unenhanced_sommerfeld_coefficient_mJ_per_K2_per_mol_of_atoms": 0.82, "density_g_per_cm3": 8.55, "volume_Å3_per_atom": 22.2, "magnetic_order": "none", "formation_energy_with_spin_orbit_eV_per_atom": -0.963, "band_gap_with_spin_orbit_eV": 0.0, "states_at_fermi_level_with_spin_orbit_per_eV_per_atom": 0.35, "dimensions_of_bonding": 3, "is_polar": false, "nearest_neighbours_Å": {"Pd–As": 2.61, "Pd–Sb": 2.61, "La–Sb": 3.44}, "neighbours": {"La": "6 Sb (2 at 3.44 and 4 at 3.51 Å), 2 As at 3.44 Å and 9 Pd (4 at 3.49, 4 at 3.56 and 1 at 3.72 Å) [1 more Sb at 3.95 Å]", "Pd1 and Pd2": "4 Sb at 2.69 Å, 4 Pd at 3.28 Å and 4 La at 3.49 Å", "Pd3": "3 Sb at 2.61 Å, 2 As at 2.61 Å and 5 La (4 at 3.56 and 1 at 3.72 Å)", "Sb1": "4 Pd at 2.61 Å and 4 La at 3.44 Å", "Sb2": "5 Pd (1 at 2.61 and 4 at 2.69 Å) and 4 La at 3.51 Å [1 more La at 3.95 Å]", "As": "4 Pd at 2.61 Å and 4 La at 3.44 Å [distorted AsPd₄La₄ triangular dodecahedron]"}, "lowest_mixture_of_other_formulas": [{"formula": "LaPd2Sb2", "space_group": "P4/nmm", "share_of_atoms": 0.5, "formation_energy_eV_per_atom": -0.955, "structure_is_from": "the Materials Project"}, {"formula": "LaPdAs", "space_group": "P6_3/mmc", "share_of_atoms": 0.3, "formation_energy_eV_per_atom": -1.398, "structure_is_from": "the Materials Project"}, {"formula": "PdSb", "space_group": "P6_3/mmc", "share_of_atoms": 0.2, "formation_energy_eV_per_atom": -0.429, "structure_is_from": "the Materials Project"}], "energy_above_that_mixture_meV_per_atom": 15}, "structure": {"cell": {"a": 4.645, "c": 10.288}, "sites": [["La", "2g", 0, 0.5, 0.2527], ["Pd", "1a", 0, 0, 0], ["Pd", "1b", 0.5, 0.5, 0], ["Pd", "2g", 0, 0.5, 0.6147], ["Sb", "1c", 0.5, 0.5, 0.5], ["Sb", "2g", 0, 0.5, 0.8687], ["As", "1d", 0, 0, 0.5]], "relaxed_in": "r²SCAN", "before_relaxation": {"source": "a calculated one from the Alexandria database", "space_group": "P-4m2", "cell": {"a": 4.659, "c": 10.361}, "sites": [["La", "2g", 0, 0.5, 0.2517], ["Pd", "1a", 0, 0, 0], ["Pd", "1b", 0.5, 0.5, 0], ["Pd", "2g", 0, 0.5, 0.6162], ["Sb", "1c", 0.5, 0.5, 0.5], ["Sb", "2g", 0, 0.5, 0.8689], ["As", "1d", 0, 0, 0.5]]}}, "notes_on_the_results": {"notes": ["The formation energy is relative to double hcp La, fcc Pd (ferromagnetic in r²SCAN, unlike the real metal; the moments lower that metal by about 10 meV per Pd atom), rhombohedral Sb and black As (not its usual form).", "No lower state came from starting with parallel spins."]}, "run_times": {"relaxation_and_ground_state": ["The learned potential PET-MAD, first guess at the structure, which DFT may not use (10 atoms): 12 s on 4 vCPUs (AMD EPYC).", "r²SCAN single point, 5 runs (10 atoms): from 13 s (144 k-points, light settings) to 28 s (384 k-points) on 4 vCPUs (AMD EPYC), summing to 1.7 min.", "r²SCAN relaxation (10 atoms, 192 k-points, 5 steps): 14 s on 16 vCPUs (AMD EPYC).", "r²SCAN single point with band energies (10 atoms, 196 k-points, bands at 121 k-points): 15 s on 16 vCPUs (AMD EPYC).", "r²SCAN single point with density of states (10 atoms, 147 k-points, 1,176-point k-mesh for the density of states): 18 s on 16 vCPUs (AMD EPYC).", "r²SCAN+SOC single point with density of states (10 atoms, 147 k-points, 1,176-point k-mesh for the density of states): 47 s on 16 vCPUs (AMD EPYC).", "Together these used 33 vCPU-minutes."]}}